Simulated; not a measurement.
{"formula": "Mg3N2", "space_group": "C2/m", "property": "refractive index and optical absorption", "method": {"name": "r²SCAN by independent particles, moved to HSE06's gap, without excitons, local fields, phonons or spin–orbit coupling", "program": "dft", "known_error": "In our tests on 54 crystals with direct gaps over 1.2 eV, it missed the refractive index measured below the gap by 3% on average, while Abbe numbers were about a quarter too high, and absorption near the edge was often only half the measured."}, "notes": ["The onsets share the error of HSE06's gap. In our tests on 150 semiconductors to which it gave 1 to 4 eV, HSE06 missed the measured gap by 0.3 eV on average, and was up to about 1 eV too narrow in ionic ones.", "The remaining notes are on the crystal's structure and ground state.", "The gap in r²SCAN is typically 20 to 30% too narrow, by our tests."], "caution": "The crystal's structure or ground state is in some doubt; see the notes after the results.", "structure": {"cell": {"a": 13.246, "b": 3.284, "c": 8.076, "beta": 100.74}, "sites": [["Mg", "2a", 0, 0, 0], ["Mg", "4i", 0.0353, 0, 0.6647], ["Mg", "4i", 0.2901, 0, 0.3782], ["Mg", "4i", 0.3277, 0, 0.0306], ["Mg", "4i", 0.3771, 0, 0.7188], ["N", "4i", 0.1358, 0, 0.4873], ["N", "4i", 0.1896, 0, 0.1371], ["N", "4i", 0.4677, 0, 0.182]], "relaxed_in": "r²SCAN", "starting_structure": "a calculated one from the Alexandria database"}, "values": {"refractive_index_at_long_wavelengths": 2.19, "electronic_permittivity": 4.8, "refractive_index_at_589_nm": 2.31, "refractive_index_at_589_nm_by_polarisation": {"along b": 2.23, "at 25° from c": 2.3, "at 15° from a": 2.38}, "birefringence_at_long_wavelengths": 0.119, "birefringence_at_589_nm": 0.141, "abbe_number": null, "onset_of_direct_absorption_at_1_per_μm_eV": 2.72, "onset_above_band_gap_eV": 0.06, "onset_of_direct_absorption_at_10_per_μm_eV": 3.7, "direct_absorption_at_589_nm_per_μm": 0, "efficiency_of_an_ideal_solar_cell_0.5_μm_thick_by_direct_absorption_percent": 8.2}, "measured": ["Measured on Mg3N2 (Ia-3): refractive index 2.3 (film, at 886 nm, spectroscopic ellipsometry)."], "ground_state": {"method": "r²SCAN", "program": "dft", "energy_above_hull_meV_per_atom": 92, "magnetic_order": "none"}, "notes_on_the_results": {"notes": ["Every transition is moved up by 0.52 eV, which makes the least direct gap 2.66 eV, as in HSE06. That is also its band gap.", "The transition across r²SCAN's least direct gap, at Γ, is allowed: its Kane energy 2|p|²/m is 3.20 eV, as a mean over polarisations. Another strong transition lies only 0.06 eV higher, and isn't counted.", "Some polarisation reaches 1 per μm at 2.67 eV, and at 3.03 eV all of them do, a spread of 0.35 eV. The first polarisation lies at 30° from c and the last at 41° from a, 90° apart.", "Up to 10 eV, the mean ε₂, smoothed by 0.1 eV, has peaks of 6.1 at 5.6 eV and 6.4 at 6.5 eV.", "The mean index rises by 0.1170 from 656 to 486 nm, for an Abbe number of 11.2, which doesn't count, since the crystal absorbs at or near those wavelengths.", "Sunlight (AM1.5G) offers 4.4 mA/cm² above the band gap of 2.66 eV, of which a film 500 nm thick on a mirror, with no reflection at its front, absorbs 3.8. With only the radiative loss of a perfect absorber with that gap, a film's efficiency would be 8.2%.", "The remaining notes are on the crystal's structure and ground state.", "The crystal lies 92 meV per atom above another structure of this formula, one from the Materials Project in space group Ia-3."]}, "run_times": {"this_property": ["HSE06 single point with band energies (15 atoms, 60 k-points, bands at 5 k-points): 17 s on 16 vCPUs (AMD EPYC).", "r²SCAN single point with independent-particle optics (15 atoms, 108 k-points, 101 bands, k·p interpolation between the k-points): 57 s on 4 vCPUs (AMD EPYC).", "r²SCAN single point with independent-particle optics (15 atoms, 108 k-points, 1 k-point for the optics, 21 empty bands): 16 s on 4 vCPUs (AMD EPYC).", "Together these used 9.4 vCPU-minutes."]}}